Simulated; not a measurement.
{"formula": "NbNi4Zn5", "space_group": "P4/mmm", "property": "orbital make-up of the electronic states", "method": {"name": "r²SCAN, with Löwdin's projections of the states", "program": "our DFT code", "known_error": "In our tests on 61 crystals, our DFT code and VASP agreed within 0.05 eV on a centre and 1 point on a share nine times in ten, but another choice of orbitals often changes a share by 10 to 60% of itself, and typically moves a centre by 0.1 eV, or by 0.3 for an early metal's d and 0.7 for a metal's p."}, "notes": ["Our DFT code projects the states on free atoms' orbitals, made orthogonal by Löwdin's method, and our own script averages over energy, so counts and shares are approximate.", "A shell's centre is the mean energy of the middle 80% of its filled states, over all its element's atoms, and its marks are the means around their 10% and 90% points. Its count includes its share of the bonds, so a formally empty shell has one too.", "In our tests against measurement (in arXiv:1505.05245 and arXiv:2007.11150), r²SCAN put the d states of Zn and Cd 1.6 to 3.2 eV too high.", "Energies are from the Fermi level, and states are counted down to −12 eV, or −17 for Nb 4d and Zn 3d. A shell may have gaps between its marks, so its centre is a mean and needn't be a level. Weight in a distant band can pull a mark far out, and the centre too.", "Densities of states are of both spins, and are converged to about 5%, except beside narrow peaks and in dips. Those at the Fermi level are averaged over about 0.1 eV, so beside a steep edge they take in its tail.", "The rest of the states lies in shells that aren't named, such as most elements' outer s, or in no orbital, as between the atoms. Most metals' empty p shells aren't projected on, so their neighbours' counts and shares take in part of that weight."], "structure": {"cell": {"a": 2.827, "c": 15.545}, "sites": [["Nb", "1a", 0, 0, 0], ["Ni", "2g", 0, 0, 0.2205], ["Ni", "2g", 0, 0, 0.4065], ["Zn", "1d", 0.5, 0.5, 0.5], ["Zn", "2h", 0.5, 0.5, 0.1264], ["Zn", "2h", 0.5, 0.5, 0.3129]], "relaxed_in": "r²SCAN", "starting_structure": "a calculated one from the Alexandria database"}, "values": {"filled_shells": {"Nb 4d": {"electrons_per_atom": 4.8, "centre_eV": -2.04, "lower_mark_eV": -5.2, "upper_mark_eV": -0.4}, "Ni 3d": {"electrons_per_atom": 9.1, "centre_eV": -1.82, "lower_mark_eV": -3.4, "upper_mark_eV": -0.9}, "Zn 3d": {"electrons_per_atom": 10.0, "centre_eV": -7.39, "lower_mark_eV": -7.9, "upper_mark_eV": -6.8}}, "states_at_the_fermi_level_per_eV_per_atom": 0.51, "mean_states_per_eV_per_atom_in_ranges_from_the_fermi_level": {"−1.5 to 0 eV": 1.17, "−0.3 to 0 eV": 0.46, "0 to 0.3 eV": 0.49, "0 to 1.5 eV": 0.38}, "shares_at_the_fermi_level_percent": {"Ni 3d": 53, "Nb 4d": 18, "Zn 3d": 1, "the rest": 28}, "states_at_the_fermi_level_per_eV_per_atom_of_its_element": {"Nb 4d": 0.91, "Ni 3d": 0.68, "Zn 3d": 0.013}}, "ground_state": {"method": "r²SCAN", "program": "our DFT code", "energy_above_hull_meV_per_atom": 42, "magnetic_order": "none", "kind_of_order_is_decided_in_this_method": false}, "notes_on_the_results": {"notes": ["Within 1.5 eV of the Fermi level the density of states, per eV and atom and averaged over about 0.1 eV, is highest (3.04) at −1.20 eV. It stays above half of that from −1.93 to −1.02 eV, which reaches beyond those 1.5 eV. Within 1.5 eV of the Fermi level it is lowest (0.28) at the upper end of that range."]}, "run_times": {"this_property": ["Our DFT code, r²SCAN single point with density of states (10 atoms, 507 k-points, 2,645-point k-mesh for the density of states): 20 s on 16 vCPUs (AMD EPYC)."]}}